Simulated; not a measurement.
{"series": "Wet etching by water, with 3 further water molecules: Si–OSiH₃, with F or CH₃ on the centre", "what_changes": "the number of CH₃ groups on the centre", "about": "These values are gathered from the members' own records, and the series may have further members that aren't given here. A pair of members is compared in the methods that have both. The methods disagree on it if two put it in opposite orders, each by more than any stated margin, and it's otherwise too close to tell if one is within that margin. Signs are counted likewise. A percentage is null where the mean size is within the margin. Agreement between methods doesn't show that they're right.", "quantities": [{"quantity": "the free-energy barrier at 25 °C, in kJ/mol, as the largest rise from the separate reactants, their complex or an intermediate", "methods_and_checks": ["Each cluster is a free molecule, whose name gives the bond that breaks after a dash, or as atoms 1 and 2 of its SMILES, and one step's rate isn't a film's etch rate. The functionals' values are def2-TZVPD single points by PySCF 2.15.1, in SMD water unless another continuum is named, on B3LYP-D4's structures, which a learned potential proposed, and with B3LYP-D4's vibrations. Any CCSD(T) is Psi4 1.11's DLPNO, with MP2's correction to the basis limit and ωB97M-V's solvation. The separate reactants are the cluster alone, and the etchant with its waters, each at 1 mol/L but for water, which is pure. Every method's barrier is along the path whose top is the lowest found by ωB97M-V, though it may start from a minimum beside that path, and every method's highest free energy is on that same path, which needn't be the lowest by the other methods. These calculations missed their check against measurements. ωB97M-V's barriers are 13 kJ/mol (17%) off on average for molecules in water, and order 49 of 53 clearly different pairs rightly, but its differences are about as far off as the measured ones are large. Against films' etch rates it's 27 kJ/mol (30%) off for Si, Ge and their compounds, and 44 (54%) too low for metals' oxides. It orders only 24 of 35 clear pairs of films rightly, and wrongly makes nitride faster than silica in dilute HF, and Ge slower than Si in H₂O₂."], "members": [{"member": "SiF₃–OSiH₃", "note": "Associative.", "ωB97M-V": 28.0, "PBE0-D3(BJ)": 31.8, "r²SCAN-D4": 28.0, "LC-ωPBE-D3(BJ)": 32.1, "CCSD(T)": 35.7, "ωB97M-V in C-PCM": 34.5}, {"member": "Si(CH₃)F₂–OSiH₃", "note": "Associative.", "ωB97M-V": 73.8, "PBE0-D3(BJ)": 70.2, "r²SCAN-D4": 60.4, "LC-ωPBE-D3(BJ)": 70.4, "CCSD(T)": 86.1, "ωB97M-V in C-PCM": 84.9}, {"member": "Si(CH₃)₂F–OSiH₃", "note": "Associative.", "ωB97M-V": 94.8, "PBE0-D3(BJ)": 93.1, "r²SCAN-D4": 87.0, "LC-ωPBE-D3(BJ)": 93.9, "CCSD(T)": 105.1, "ωB97M-V in C-PCM": 104.4}, {"member": "Si(CH₃)₃–OSiH₃", "note": "Direct.", "ωB97M-V": 148.7, "PBE0-D3(BJ)": 147.3, "r²SCAN-D4": 139.8, "LC-ωPBE-D3(BJ)": 151.3, "CCSD(T)": 163.6, "ωB97M-V in C-PCM": 162.3}], "agreement": {"margin": 4.0, "all methods": {"on_each_member's_sign": {"agree": 4, "disagree": 0}, "on_each_pair's_order": {"agree": 6, "disagree": 0}}, "PBE0-D3(BJ) against ωB97M-V": {"on_each_member's_sign": {"agree": 4, "disagree": 0}, "on_each_pair's_order": {"agree": 6, "disagree": 0}, "mean_difference": -0.725, "mean_absolute_difference_as_percent_of_the_mean_size": 3.0, "mean_absolute_difference_in_changes_between_members_as_percent_of_their_mean_size": 5.9}, "r²SCAN-D4 against ωB97M-V": {"on_each_member's_sign": {"agree": 4, "disagree": 0}, "on_each_pair's_order": {"agree": 6, "disagree": 0}, "mean_difference": -7.52, "mean_absolute_difference_as_percent_of_the_mean_size": 8.7, "mean_absolute_difference_in_changes_between_members_as_percent_of_their_mean_size": 10.8}, "LC-ωPBE-D3(BJ) against ωB97M-V": {"on_each_member's_sign": {"agree": 4, "disagree": 0}, "on_each_pair's_order": {"agree": 6, "disagree": 0}, "mean_difference": 0.6, "mean_absolute_difference_as_percent_of_the_mean_size": 3.2, "mean_absolute_difference_in_changes_between_members_as_percent_of_their_mean_size": 6.8}, "CCSD(T) against ωB97M-V": {"on_each_member's_sign": {"agree": 4, "disagree": 0}, "on_each_pair's_order": {"agree": 6, "disagree": 0}, "mean_difference": 11.3, "mean_absolute_difference_as_percent_of_the_mean_size": 13.1, "mean_absolute_difference_in_changes_between_members_as_percent_of_their_mean_size": 6.2}, "ωB97M-V in C-PCM against ωB97M-V": {"on_each_member's_sign": {"agree": 4, "disagree": 0}, "on_each_pair's_order": {"agree": 6, "disagree": 0}, "mean_difference": 10.2, "mean_absolute_difference_as_percent_of_the_mean_size": 11.8, "mean_absolute_difference_in_changes_between_members_as_percent_of_their_mean_size": 6.0}}}, {"quantity": "the path's highest free energy above the separate reactants at 25 °C, in kJ/mol", "methods_and_checks": ["Each cluster is a free molecule, whose name gives the bond that breaks after a dash, or as atoms 1 and 2 of its SMILES, and one step's rate isn't a film's etch rate. The functionals' values are def2-TZVPD single points by PySCF 2.15.1, in SMD water unless another continuum is named, on B3LYP-D4's structures, which a learned potential proposed, and with B3LYP-D4's vibrations. Any CCSD(T) is Psi4 1.11's DLPNO, with MP2's correction to the basis limit and ωB97M-V's solvation. The separate reactants are the cluster alone, and the etchant with its waters, each at 1 mol/L but for water, which is pure. Every method's barrier is along the path whose top is the lowest found by ωB97M-V, though it may start from a minimum beside that path, and every method's highest free energy is on that same path, which needn't be the lowest by the other methods. These calculations missed their check against measurements. ωB97M-V's barriers are 13 kJ/mol (17%) off on average for molecules in water, and order 49 of 53 clearly different pairs rightly, but its differences are about as far off as the measured ones are large. Against films' etch rates it's 27 kJ/mol (30%) off for Si, Ge and their compounds, and 44 (54%) too low for metals' oxides. It orders only 24 of 35 clear pairs of films rightly, and wrongly makes nitride faster than silica in dilute HF, and Ge slower than Si in H₂O₂."], "members": [{"member": "SiF₃–OSiH₃", "ωB97M-V": 28.0, "PBE0-D3(BJ)": 31.8, "r²SCAN-D4": 25.6, "LC-ωPBE-D3(BJ)": 32.1, "CCSD(T)": 35.7, "ωB97M-V in C-PCM": 34.5}, {"member": "Si(CH₃)F₂–OSiH₃", "ωB97M-V": 73.8, "PBE0-D3(BJ)": 70.2, "r²SCAN-D4": 60.4, "LC-ωPBE-D3(BJ)": 70.4, "CCSD(T)": 86.1, "ωB97M-V in C-PCM": 84.9}, {"member": "Si(CH₃)₂F–OSiH₃", "ωB97M-V": 94.8, "PBE0-D3(BJ)": 93.1, "r²SCAN-D4": 87.0, "LC-ωPBE-D3(BJ)": 93.9, "CCSD(T)": 105.1, "ωB97M-V in C-PCM": 104.4}, {"member": "Si(CH₃)₃–OSiH₃", "ωB97M-V": 148.7, "PBE0-D3(BJ)": 147.3, "r²SCAN-D4": 139.8, "LC-ωPBE-D3(BJ)": 151.3, "CCSD(T)": 163.6, "ωB97M-V in C-PCM": 162.3}], "agreement": {"margin": 4.0, "all methods": {"on_each_member's_sign": {"agree": 4, "disagree": 0}, "on_each_pair's_order": {"agree": 6, "disagree": 0}}, "PBE0-D3(BJ) against ωB97M-V": {"on_each_member's_sign": {"agree": 4, "disagree": 0}, "on_each_pair's_order": {"agree": 6, "disagree": 0}, "mean_difference": -0.725, "mean_absolute_difference_as_percent_of_the_mean_size": 3.0, "mean_absolute_difference_in_changes_between_members_as_percent_of_their_mean_size": 5.9}, "r²SCAN-D4 against ωB97M-V": {"on_each_member's_sign": {"agree": 4, "disagree": 0}, "on_each_pair's_order": {"agree": 6, "disagree": 0}, "mean_difference": -8.12, "mean_absolute_difference_as_percent_of_the_mean_size": 9.4, "mean_absolute_difference_in_changes_between_members_as_percent_of_their_mean_size": 8.9}, "LC-ωPBE-D3(BJ) against ωB97M-V": {"on_each_member's_sign": {"agree": 4, "disagree": 0}, "on_each_pair's_order": {"agree": 6, "disagree": 0}, "mean_difference": 0.6, "mean_absolute_difference_as_percent_of_the_mean_size": 3.2, "mean_absolute_difference_in_changes_between_members_as_percent_of_their_mean_size": 6.8}, "CCSD(T) against ωB97M-V": {"on_each_member's_sign": {"agree": 4, "disagree": 0}, "on_each_pair's_order": {"agree": 6, "disagree": 0}, "mean_difference": 11.3, "mean_absolute_difference_as_percent_of_the_mean_size": 13.1, "mean_absolute_difference_in_changes_between_members_as_percent_of_their_mean_size": 6.2}, "ωB97M-V in C-PCM against ωB97M-V": {"on_each_member's_sign": {"agree": 4, "disagree": 0}, "on_each_pair's_order": {"agree": 6, "disagree": 0}, "mean_difference": 10.2, "mean_absolute_difference_as_percent_of_the_mean_size": 11.8, "mean_absolute_difference_in_changes_between_members_as_percent_of_their_mean_size": 6.0}}}, {"quantity": "the free energy of the whole reaction with the neutral reagent, between separate molecules with no explicit water at 25 °C, in kJ/mol", "methods_and_checks": ["Each cluster is a free molecule, whose name gives the bond that breaks after a dash, or as atoms 1 and 2 of its SMILES, and one step's rate isn't a film's etch rate. The functionals' values are def2-TZVPD single points by PySCF 2.15.1, in SMD water unless another continuum is named, on B3LYP-D4's structures, which a learned potential proposed, and with B3LYP-D4's vibrations. Any CCSD(T) is Psi4 1.11's DLPNO, with MP2's correction to the basis limit and ωB97M-V's solvation. The separate reactants are the cluster alone, and the etchant with its waters, each at 1 mol/L but for water, which is pure.", "Against eight measured equilibria, ωB97M-V's net reactions are 28 kJ/mol (109%) too favourable for the four in which HF replaces a borate's OH, and 6 (47%) off on average for the rest."], "members": [{"member": "SiF₃–OSiH₃", "ωB97M-V": 1.5, "PBE0-D3(BJ)": 1.7, "r²SCAN-D4": 0.1, "LC-ωPBE-D3(BJ)": 3.7, "CCSD(T)": 4.0, "ωB97M-V in C-PCM": 2.2}, {"member": "Si(CH₃)F₂–OSiH₃", "ωB97M-V": 4.1, "PBE0-D3(BJ)": 4.6, "r²SCAN-D4": 3.5, "LC-ωPBE-D3(BJ)": 5.9, "CCSD(T)": 6.8, "ωB97M-V in C-PCM": 4.7}, {"member": "Si(CH₃)₂F–OSiH₃", "ωB97M-V": 5.1, "PBE0-D3(BJ)": 5.9, "r²SCAN-D4": 4.7, "LC-ωPBE-D3(BJ)": 7.3, "CCSD(T)": 7.5, "ωB97M-V in C-PCM": 5.5}, {"member": "Si(CH₃)₃–OSiH₃", "ωB97M-V": 7.7, "PBE0-D3(BJ)": 8.8, "r²SCAN-D4": 7.4, "LC-ωPBE-D3(BJ)": 10.3, "CCSD(T)": 9.7, "ωB97M-V in C-PCM": 8.1}], "agreement": {"margin": 4.0, "all methods": {"on_each_member's_sign": {"agree": 2, "disagree": 0, "too_close_to_tell": 2}, "on_each_pair's_order": {"agree": 1, "disagree": 0, "too_close_to_tell": 5}}, "PBE0-D3(BJ) against ωB97M-V": {"on_each_member's_sign": {"agree": 3, "disagree": 0, "too_close_to_tell": 1}, "on_each_pair's_order": {"agree": 1, "disagree": 0, "too_close_to_tell": 5}, "mean_difference": 0.65, "mean_absolute_difference_as_percent_of_the_mean_size": 14.1, "mean_absolute_difference_in_changes_between_members_as_percent_of_their_mean_size": null}, "r²SCAN-D4 against ωB97M-V": {"on_each_member's_sign": {"agree": 2, "disagree": 0, "too_close_to_tell": 2}, "on_each_pair's_order": {"agree": 1, "disagree": 0, "too_close_to_tell": 5}, "mean_difference": -0.675, "mean_absolute_difference_as_percent_of_the_mean_size": 14.7, "mean_absolute_difference_in_changes_between_members_as_percent_of_their_mean_size": null}, "LC-ωPBE-D3(BJ) against ωB97M-V": {"on_each_member's_sign": {"agree": 3, "disagree": 0, "too_close_to_tell": 1}, "on_each_pair's_order": {"agree": 1, "disagree": 0, "too_close_to_tell": 5}, "mean_difference": 2.2, "mean_absolute_difference_as_percent_of_the_mean_size": 47.8, "mean_absolute_difference_in_changes_between_members_as_percent_of_their_mean_size": null}, "CCSD(T) against ωB97M-V": {"on_each_member's_sign": {"agree": 3, "disagree": 0, "too_close_to_tell": 1}, "on_each_pair's_order": {"agree": 1, "disagree": 0, "too_close_to_tell": 5}, "mean_difference": 2.4, "mean_absolute_difference_as_percent_of_the_mean_size": 52.2, "mean_absolute_difference_in_changes_between_members_as_percent_of_their_mean_size": null}, "ωB97M-V in C-PCM against ωB97M-V": {"on_each_member's_sign": {"agree": 3, "disagree": 0, "too_close_to_tell": 1}, "on_each_pair's_order": {"agree": 1, "disagree": 0, "too_close_to_tell": 5}, "mean_difference": 0.525, "mean_absolute_difference_as_percent_of_the_mean_size": 11.4, "mean_absolute_difference_in_changes_between_members_as_percent_of_their_mean_size": null}}}]}